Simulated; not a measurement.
{"formula": "Ca2PdRuO6", "space_group": "C2/m", "property": "magnetic moments under pressure", "method": {"name": "r²SCAN, from cells of slightly less and more volume with the shape and atoms relaxed, at 0 K", "program": "dft", "known_error": "In our tests of r²SCAN on three strongly magnetic metals, the net moment's fall with pressure was within 12% of the measured one in two of them, but three times too small in YFe₂, and in 29 crystals whose d ln m/d ln V was 1 or more, another meta-GGA found no magnetic order in half, and typically differed by a factor of two in the rest."}, "notes": ["The remaining notes are on the crystal's structure and ground state.", "Without a U, r²SCAN can turn an insulating oxide or halide with moments into a metal.", "r²SCAN can give a metal moments that are too large, or that the real one lacks, and can choose the wrong order."], "caution": "The crystal's structure or ground state is in some doubt; see the notes after the results.", "values": {"log_moment_slope_with_log_volume": 1.12, "hydrostatic_bulk_modulus_GPa": 165}, "structure": {"cell": {"a": 9.406, "b": 5.451, "c": 5.539, "beta": 124.98}, "sites": [["Ca", "4i", 0.2487, 0, 0.7309], ["Pd", "2a", 0, 0, 0], ["Ru", "2d", 0, 0.5, 0.5], ["O", "4i", 0.2573, 0, 0.149], ["O", "8j", 0.0632, 0.2527, 0.3227]], "relaxed_in": "r²SCAN", "starting_structure": "a calculated one from the Alexandria database"}, "ground_state": {"method": "r²SCAN", "program": "dft", "energy_above_hull_meV_per_atom": 65, "magnetic_order": "ferrimagnetic"}, "notes_on_the_results": {"notes": ["With 2% less and more volume (steps of 0.02 in ln V), and the shape and atoms relaxed, in the same magnetic order, the pressure changes by +3.46 and −3.15 GPa, which is a bulk modulus of 165 GPa. Each 1% of volume changes a by 0.31%, b by 0.43% and c by 0.22%, and the angles too.", "The integral of the spin density's size, which is 0.27 μB per atom, changes by −2.23% when squeezed and by +2.25% when stretched, so d ln m/d ln V is 1.12. The net moment changes by −0.001 and +0.001 μB per formula unit.", "The remaining notes are on the crystal's structure and ground state.", "The ground state leaves out spin–orbit coupling, which is strong on Ru, and can change or remove the moments, and with them the order and any gap."]}, "run_times": {"this_property": ["r²SCAN relaxation in a fixed cell, 7 runs (10 atoms, 9×9×9 k-mesh, spin-polarised): from 28 s (1 step) to 57 s (3 steps) on 16 vCPUs (Intel Xeon), summing to 5.2 min."]}}